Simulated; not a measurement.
{"formula": "Mn2Pd3Zn", "space_group": "P2/m", "property": "plasma frequency and Fermi velocity", "method": {"name": "r²SCAN", "program": "The DFT code and BoltzTraP2 26.3.1", "known_error": "In our tests on 28 metals, its plasma frequencies missed the measured ones by 13% in the median and were mostly too high, most of all in the magnets Fe and FeSn, at 1.7 and 2.6 times the measured."}, "notes": ["BoltzTraP2 interpolated the bands from 2414 irreducible k-points. The sums over the Fermi surface are at 300 K, without spin–orbit coupling. The plasma frequency is Drude's, unscreened. All electrons are taken to have one mean free path λ, which isn't calculated. Correlations that make electrons heavier are left out.", "These are the figures of the magnetic order that is given, and can change much with that order.", "The remaining notes are on the crystal's structure and ground state.", "r²SCAN can give a metal moments that are too large, or that the real one lacks, and can choose the wrong order.", "r²SCAN's large moments on Mn made several metals' volumes over 5% too large in our tests."], "values": {"plasma_frequency_eV": 2.78, "rms_fermi_velocity_1e5_m_per_s": 5.56, "resistivity_times_mean_free_path_1e-16_ohm_m2": 36.9, "lowest_plasma_frequency_eV": 2.66, "highest_plasma_frequency_eV": 3.01, "resistivity_times_mean_free_path_along_best_axis_1e-16_ohm_m2": 30.3, "resistivity_times_mean_free_path_along_worst_axis_1e-16_ohm_m2": 43.0}, "structure": {"cell": {"a": 4.547, "b": 2.866, "c": 6.73, "beta": 98.05}, "sites": [["Mn", "2m", 0.1584, 0, 0.3395], ["Pd", "1b", 0, 0.5, 0], ["Pd", "2n", 0.3468, 0.5, 0.6731], ["Zn", "1d", 0.5, 0, 0]], "relaxed_in": "r²SCAN", "starting_structure": "a calculated one from the Alexandria database"}, "ground_state": {"method": "r²SCAN", "program": "dft", "energy_above_hull_meV_per_atom": 12, "magnetic_order": "antiferromagnetic"}, "notes_on_the_results": {"notes": ["The plasma frequency is 3.01 eV along [10−1], 2.67 at 22° from [101] and 2.66 along b, with a root mean square of 2.78. On their own k-mesh, these sums have 0.14 states per eV and atom at the Fermi level.", "The resistivity times λ is 30.3 × 10⁻¹⁶ Ω m² at 2° from [10−1], 40.0 along b and 43.0 at 20° from [101], with a harmonic mean of 36.9.", "The remaining notes are on the crystal's structure and ground state.", "The crystal's relaxation began in space group Cmmm with 6 atoms in the primitive cell, and didn't keep that symmetry."]}, "run_times": {"this_property": ["r²SCAN single point with band energies, 14 runs (12 atoms, 486 k-points, spin-polarised): from 27 s (bands at 309 k-points) to 62 s (bands at 320 k-points) on 16 vCPUs (AMD EPYC), summing to 10 min.", "BoltzTraP2, band interpolation and Boltzmann transport, 4 runs (12 atoms, 8 bands): from 5 s (134 irreducible k-points) to 26 s (2,414 irreducible k-points) on 4 vCPUs (Intel Xeon), summing to 44 s.", "Together these used 2.8 vCPU-hours."]}}